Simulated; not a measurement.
{"formula": "Sr2YAlTe5", "space_group": "Cmc2_1", "property": "relaxed structure and formation energy", "method": {"name": "r²SCAN+rVV10", "program": "dft"}, "notes": ["A learned potential took the relaxation's first steps, and DFT finished it. No distortion of lower symmetry was looked for, except any that an order of spins or orbitals brings, so the crystal may be unstable against one.", "The values with spin–orbit coupling rest on a further run, with no atom moved. All the others leave it out.", "The hull is built from a list of measured and predicted phases of these elements, in the same method. Most of those were relaxed by a learned potential and then loosely by DFT, which in a few left the potential's cell as it was.", "In our tests the cohesive energies of 22 transition metals missed by 0.4 eV per atom on average, and a compound carries its elements' errors in proportion.", "A label such as Sr1 counts that element's sites, in the structure's order.", "The formation energy is relative to fcc Sr (ferromagnetic in r²SCAN+rVV10, unlike the real metal; the moments lower that metal by about 8 meV per Sr atom), hcp Y (ferromagnetic in r²SCAN+rVV10, unlike the real metal; the moments lower that metal by about 40 meV per Y atom), fcc Al and trigonal Te.", "Our list of phases has no other structure of this formula, so none was compared.", "The gap in r²SCAN+rVV10 is typically 20 to 30% too narrow, by our tests.", "With spin–orbit coupling a gap in r²SCAN+rVV10 is usually too narrow, so it needn't be nearer the real one than the gap without."], "values": {"formation_energy_eV_per_atom": -1.528, "energy_above_hull_meV_per_atom": 9, "cohesive_energy_eV_per_atom": 4.25, "band_gap_eV": 1.42, "gap_is_direct": false, "least_direct_gap_eV": 1.55, "density_g_per_cm3": 5.18, "volume_Å3_per_atom": 33.08, "magnetic_order": "none", "formation_energy_with_spin_orbit_eV_per_atom": -1.519, "band_gap_with_spin_orbit_eV": 1.18, "least_direct_gap_with_spin_orbit_eV": 1.31, "dimensions_of_bonding": 3, "is_polar": true, "nearest_neighbours_Å": {"Al–Te": 2.56, "Y–Te": 3.0, "Sr–Te": 3.31}, "neighbours": {"Sr1": "8 Te at 3.31 to 3.79 Å", "Sr2": "7 Te at 3.33 to 3.77 Å [2 more Te at 4.29 to 4.40 Å]", "Y": "6 Te at 3.00 to 3.20 Å [YTe₆ octahedron, angles 86 to 93°]", "Al": "4 Te (1 at 2.56, 1 at 2.66 and 2 at 2.68 Å) [AlTe₄ tetrahedron, angles 100 to 116°]", "Te1": "2 Al at 2.68 Å (109° apart), 1 Y at 3.20 Å and 1 Sr at 3.79 Å", "Te2": "2 Y at 3.02 Å (92° apart) and 3 Sr (2 at 3.40 and 1 at 3.46 Å)", "Te3": "1 Al at 2.66 Å, 2 Y at 3.13 Å and 3 Sr (2 at 3.59 and 1 at 3.77 Å)", "Te4": "1 Y at 3.00 Å and 4 Sr (2 at 3.31 and 2 at 3.33 Å)", "Te5": "1 Al at 2.56 Å and 4 Sr (2 at 3.37 and 2 at 3.43 Å)"}, "shortest_distances_of_other_pairs_Å": {"Y–Al": 3.83}, "lowest_mixture_of_other_formulas": [{"formula": "SrAl2Te4", "space_group": "P4/nbm", "share_of_atoms": 0.389, "formation_energy_eV_per_atom": -1.0, "structure_is_by_analogy": true}, {"formula": "SrY2Te4", "space_group": "Pnma", "share_of_atoms": 0.389, "formation_energy_eV_per_atom": -1.789, "structure_is_by_analogy": true}, {"formula": "SrTe", "space_group": "Fm-3m", "share_of_atoms": 0.222, "formation_energy_eV_per_atom": -2.04, "structure_is_from": "the Materials Project"}], "energy_above_that_mixture_meV_per_atom": 9}, "structure": {"cell": {"a": 4.361, "b": 19.802, "c": 13.788}, "sites": [["Sr", "4a", 0, 0.1196, 0], ["Sr", "4a", 0, 0.1237, 0.3566], ["Y", "4a", 0, 0.2044, 0.6563], ["Al", "4a", 0, 0.4393, 0.255], ["Te", "4a", 0, 0.0429, 0.6451], ["Te", "4a", 0, 0.2945, 0.0046], ["Te", "4a", 0, 0.3124, 0.3172], ["Te", "4a", 0, 0.3554, 0.6767], ["Te", "4a", 0, 0.5014, 0.4177]], "relaxed_in": "r²SCAN+rVV10", "before_relaxation": {"source": "a calculated one from the Alexandria database", "space_group": "Cmc2_1", "cell": {"a": 4.39, "b": 20.101, "c": 13.87}, "sites": [["Sr", "4a", 0, 0.1204, 0], ["Sr", "4a", 0, 0.1222, 0.3575], ["Y", "4a", 0, 0.2051, 0.6556], ["Al", "4a", 0, 0.4374, 0.2526], ["Te", "4a", 0, 0.0452, 0.6416], ["Te", "4a", 0, 0.294, 0.0038], ["Te", "4a", 0, 0.3119, 0.3165], ["Te", "4a", 0, 0.3549, 0.677], ["Te", "4a", 0, 0.4998, 0.4157]]}}, "notes_on_the_results": {"notes": ["Through its 8 Te, Sr1 shares faces with 2 Sr, edges with 4 Sr, 3 Y and 2 Al, and corners with 4 Sr, 3 Y and 2 Al. Through its 7 Te, Sr2 shares faces with 2 Sr, edges with 4 Sr and 3 Y, and corners with 4 Sr, 2 Y and 3 Al. Through its 6 Te, Y shares edges with 6 Sr, 2 Y and 2 Al, and corners with 5 Sr. Through its 4 Te, Al shares edges with 2 Sr and 2 Y, and corners with 5 Sr and 2 Al (Al–Te–Al 109°).", "No moments survive from a start with parallel spins.", "The band gap is indirect, from Γ to the zone-boundary point k = (0, 1, 0). The least direct gap lies at Γ. Here k is in the reciprocal axes of the conventional cell."], "on_the_method": {"known_error": "On compounds with a large volume per atom in our tests, it missed measured formation enthalpies by 0.06 eV per atom and volumes by 1.7% on average. Its competing phases and elements may have used any of our builds. Put on one zero, their energies agreed within 0.13 meV per atom in nine of ten, but about one magnetic run in fifty ended in another state."}}, "run_times": {"relaxation_and_ground_state": ["The learned potential PET-MAD, first guess at the structure, which DFT may not use (18 atoms): 14 s on 4 vCPUs (AMD EPYC).", "r²SCAN+rVV10 single point, 2 runs (18 atoms): 16 s (10 k-points) and 49 s (20 k-points, spin-polarised) on 4 vCPUs (AMD EPYC).", "r²SCAN+rVV10 single point (18 atoms, 80 k-points): 19 s on 16 vCPUs (AMD EPYC).", "r²SCAN+rVV10 relaxation (18 atoms, 20 k-points, 5 steps): 19 s on 16 vCPUs (AMD EPYC).", "r²SCAN+rVV10 single point with band energies, 3 runs (18 atoms, 20 k-points): from 10 s (bands at 9 k-points) to 31 s (bands at 54 k-points) on 16 vCPUs, summing to 55 s.", "r²SCAN+rVV10+SOC single point with band energies, 2 runs (18 atoms, 10 k-points): 28 s (bands at 9 k-points) and 29 s (with a search for the band edges over many further k-points) on 16 vCPUs (AMD EPYC).", "Together these used 45 vCPU-minutes."]}}